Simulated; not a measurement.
{"formula": "BaPt2", "space_group": "Fd-3m", "property": "surface energy and work function", "of": {"face": "(1 1 0)", "terminations": ["Pt, with BaPt at 1.41 Å beneath it as cut", "BaPt, with Pt at 1.41 Å beneath it as cut"]}, "method": {"name": "r²SCAN on a slab", "program": "dft", "known_error": "In our r²SCAN tests, work functions were 0.2 eV too low on average and up to 0.7 (37 faces of 16 crystals), and five elements' mean surface energies within 21% of measurement; compounds' are untested."}, "notes": ["Those differ slightly, which adds to the error of any difference between the runs, and can by itself fail a check.", "The surface stress is rough: in our test on one face of a metal, it went from 0.8 to 1.9 N/m with the mesh and the thickness.", "The cut breaks 31.0 Ba–Pt (3.31 Å), 13.3 Pt–Pt (2.82 Å) and 4.4 Ba–Ba (3.46 Å) bonds per nm², for the two new faces together.", "The slab's two sides differ, so its energy and stress are their means, and any pair of numbers is in the order of the terminations.", "The slab is bare and stoichiometric. A learned potential (PET-OMat) chose its cut and starting positions, from which r²SCAN relaxed it, with its middle held. A reconstruction may have been missed, and no other thickness was tried.", "The values leave out spin–orbit coupling."], "structure": {"origin_choice": 2, "cell": {"a": 7.99}, "sites": [["Ba", "8a", 0.125, 0.125, 0.125], ["Pt", "16d", 0.5, 0.5, 0.5]], "relaxed_in": "r²SCAN", "starting_structure": "a calculated one from the Materials Project", "slab": {"atoms": 30, "thickness_A": 14.1, "surface_cell": {"a": 5.65, "b": 7.99, "gamma": 90.0}}}, "values": {"mean_surface_energy_J_per_m2": 1.16, "work_function_eV": [3.94, 2.11], "mean_tensile_surface_stress_averaged_over_directions_N_per_m": 0.7, "outer_atoms_move_out_from_slab_middle_A": [{"Pt": -0.3}, {"Ba": 0.22, "Pt": -0.28}]}, "ground_state": {"method": "r²SCAN", "program": "dft", "energy_above_hull_meV_per_atom": 0, "magnetic_order": "none"}, "notes_on_the_results": {"notes": ["Another cut of this face gives 1.06 J/m²."]}, "run_times": {"this_property": ["The learned potential PET-OMat, first guess at the structure, which DFT may not use (6 atoms): 9 s on 4 vCPUs (Intel Xeon).", "The learned potential PET-OMat, screening and relaxations of candidate slabs, 3 runs (at most 112 atoms): from 42 s (1 face) to 3.2 min (7 faces) on 16 vCPUs (AMD EPYC), summing to 4.6 min.", "r²SCAN relaxation in a fixed cell (18 atoms, 49 k-points, cell with vacuum, 4 steps): 80 s on 16 vCPUs (Intel Xeon).", "r²SCAN single point, 8 runs: from 18 s (18 atoms, 100 k-points, cell with vacuum) to 65 s (30 atoms, 70 k-points, cell with vacuum) on 16 vCPUs (AMD EPYC), summing to 5.4 min.", "r²SCAN single point, 4 runs: from 39 s (6 atoms, 1,500 k-points) to 2.5 min (12 atoms, 900 k-points) on 4 vCPUs, summing to 5.2 min.", "r²SCAN single point (48 atoms, 50 k-points, cell with vacuum): 4 s on one H100 GPU.", "r²SCAN relaxation in a fixed cell, 6 runs (cell with vacuum): from 37 s (48 atoms, 25 k-points, 4 steps) to 83 s (48 atoms, 28 k-points, 5 steps) on 16 vCPUs (AMD EPYC), summing to 5.6 min.", "Together these used 4.9 vCPU-hours and 4 s of an H100.", "These runs were for 7 cuts of its faces together."]}}